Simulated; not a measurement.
{"formula": "La5C2Cl9", "space_group": "P-1", "property": "relaxed structure and formation energy", "method": {"name": "r²SCAN", "program": "dft", "known_error": "On oxides and halides in our tests, it missed measured formation enthalpies by 0.07 eV per atom and volumes by 1% on average. Its competing phases and elements may have used any of our builds. Put on one zero, their energies agreed within 0.13 meV per atom in nine of ten, but about one magnetic run in fifty ended in another state."}, "notes": ["A learned potential took the relaxation's first steps, and DFT finished it. No distortion of lower symmetry was looked for, except any that an order of spins or orbitals brings, so the crystal may be unstable against one.", "The hull is built from a list of measured and predicted phases of these elements, in the same method. Most of those were relaxed by a learned potential and then loosely by DFT, which in a few left the potential's cell as it was.", "A label such as La1 counts that element's sites, in the structure's order.", "The formation energy is relative to double hcp La, graphite and Cl₂ molecules.", "Our list of phases has no other structure of this formula, so none was compared.", "The gap of a halide in r²SCAN is typically 25 to 35% too narrow, by our tests."], "structure": {"cell": {"a": 8.697, "b": 8.742, "c": 12.035, "alpha": 84.74, "beta": 85.6, "gamma": 61.34}, "sites": [["La", "2i", 0.1039, 0.2025, 0.5064], ["La", "2i", 0.1275, 0.7678, 0.7708], ["La", "2i", 0.2058, 0.1818, 0.9934], ["La", "2i", 0.2333, 0.4201, 0.2423], ["La", "2i", 0.3908, 0.9006, 0.283], ["C", "2i", 0.1442, 0.1951, 0.3115], ["C", "2i", 0.1734, 0.1855, 0.1898], ["Cl", "1a", 0, 0, 0], ["Cl", "1f", 0.5, 0, 0.5], ["Cl", "2i", 0.0809, 0.8378, 0.27], ["Cl", "2i", 0.1583, 0.3731, 0.7579], ["Cl", "2i", 0.1742, 0.5519, 0.0053], ["Cl", "2i", 0.2154, 0.8301, 0.5322], ["Cl", "2i", 0.2194, 0.4601, 0.4783], ["Cl", "2i", 0.3924, 0.9159, 0.7765], ["Cl", "2i", 0.4585, 0.8244, 0.0517], ["Cl", "2i", 0.4874, 0.4865, 0.7307]], "relaxed_in": "r²SCAN", "before_relaxation": {"source": "a measured one from the Crystallography Open Database", "space_group": "P-1", "cell": {"a": 8.645, "b": 8.706, "c": 11.92, "alpha": 84.97, "beta": 85.78, "gamma": 61.31}, "sites": [["La", "2i", 0.1045, 0.2029, 0.5086], ["La", "2i", 0.1287, 0.7672, 0.7707], ["La", "2i", 0.2062, 0.1805, 0.9916], ["La", "2i", 0.2332, 0.4198, 0.2452], ["La", "2i", 0.3911, 0.8991, 0.2832], ["C", "2i", 0.143, 0.1959, 0.3121], ["C", "2i", 0.1749, 0.1844, 0.1865], ["Cl", "1a", 0, 0, 0], ["Cl", "1f", 0.5, 0, 0.5], ["Cl", "2i", 0.0804, 0.8365, 0.2681], ["Cl", "2i", 0.1606, 0.3709, 0.7561], ["Cl", "2i", 0.1735, 0.5537, 0.0057], ["Cl", "2i", 0.2174, 0.8306, 0.5303], ["Cl", "2i", 0.2219, 0.46, 0.4796], ["Cl", "2i", 0.3902, 0.9176, 0.7745], ["Cl", "2i", 0.4595, 0.8215, 0.0496], ["Cl", "2i", 0.4882, 0.4861, 0.7303]]}}, "values": {"formation_energy_eV_per_atom": -2.296, "energy_above_hull_meV_per_atom": 0, "cohesive_energy_eV_per_atom": 5.21, "band_gap_eV": 1.85, "gap_is_direct": false, "least_direct_gap_eV": 1.88, "density_g_per_cm3": 4.31, "volume_Å3_per_atom": 24.97, "magnetic_order": "none", "dimensions_of_bonding": 3, "is_polar": false, "nearest_neighbours_Å": {"C–C": 1.47, "La–C": 2.35, "La–Cl": 2.86}, "neighbours": {"La1": "1 C at 2.35 Å and 7 Cl (6 at 2.86 to 3.11 and 1 at 3.65 Å) [1 more Cl at 4.11 Å]", "La2 and La5": "2 C at 2.46 to 2.52 Å (34° apart) and 7 Cl at 2.87 to 3.50 Å", "La3": "1 C at 2.36 Å and 7 Cl at 2.89 to 3.42 Å", "La4": "2 C at 2.49 and 2.50 Å (34° apart) and 6 Cl at 2.88 to 3.27 Å", "C1 and C2": "1 C at 1.47 Å and 4 La at 2.35 to 2.52 Å", "Cl1": "4 La (2 at 2.90 and 2 at 3.37 Å, the nearest two 180° apart)", "Cl2 and Cl3": "4 La at 3.01 to 3.27 Å", "Cl4": "5 La at 2.99 to 3.65 Å", "Cl5": "4 La at 2.96 to 3.19 Å", "Cl6": "4 La (3 at 2.91 to 3.00 and 1 at 3.40 Å)", "Cl7 and Cl9": "3 La at 2.86 to 2.95 Å", "Cl8": "4 La at 3.02 to 3.42 Å", "Cl10": "3 La (1 at 2.95, 1 at 2.96 and 1 at 3.04 Å)"}, "shortest_distances_of_other_pairs_Å": {"La–La": 3.79}, "lowest_mixture_of_other_formulas": [{"formula": "La4C2Cl5", "space_group": "Immm", "share_of_atoms": 0.589, "formation_energy_eV_per_atom": -1.985, "structure_is_from": "the Materials Project"}, {"formula": "LaCl3", "space_group": "P6_3/m", "share_of_atoms": 0.393, "formation_energy_eV_per_atom": -2.794, "structure_is_from": "the Materials Project"}, {"formula": "C", "share_of_atoms": 0.018}], "energy_above_that_mixture_meV_per_atom": -29}, "measured": ["Measured at an unlisted temperature: a = 8.645 Å, b = 8.706 Å, c = 11.920 Å, α = 84.97°, β = 85.78° and γ = 61.31° (Uhrlandt et al., Zeitschrift für anorganische und allgemeine Chemie 621, 1299, 1995; COD 1535877). The relaxed volume is 2.0% larger. In the measured cell, the relaxed fractional coordinates put every atom within 0.05 Å of its measured place.", "Measured: volume 24.48 Å³/atom (diffraction)."], "notes_on_the_results": {"notes": ["Through its 1 to 2 C and 6 to 7 Cl, each La shares faces with 2 to 4 La, edges with 5 to 7 La, and corners with 3 to 6 La.", "The relaxed crystal is itself among the listed phases, one from the Materials Project, and the Materials Project or the COD lists a sample in its space group.", "No moments survive from a start with parallel spins.", "The band gap is indirect, from the zone-boundary point k = (0, 0.5, 0) to the zone-boundary point k = (0.5, 0, 0.5). The least direct gap lies at the zone-boundary point k = (0.5, 0.5, 0). Here k is in the reciprocal axes of the conventional cell."]}, "run_times": {"relaxation_and_ground_state": ["The learned potential PET-MAD, first guess at the structure, which DFT may not use (32 atoms): 12 s on 4 vCPUs (Intel Xeon).", "r²SCAN single point, 2 runs (32 atoms): 25 s (18 k-points, spin-polarised) and 44 s (75 k-points) on 16 vCPUs (AMD EPYC).", "r²SCAN relaxation (32 atoms, 18 k-points, 6 steps): 29 s on 16 vCPUs (AMD EPYC).", "r²SCAN single point with band energies, 3 runs (32 atoms, 18 k-points): from 18 s (bands at 15 k-points) to 56 s (bands at 75 k-points) on 16 vCPUs (AMD EPYC), summing to 2.2 min.", "Together these used 62 vCPU-minutes."]}}